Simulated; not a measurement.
{"formula": "SrAuSn", "space_group": "C2/m", "property": "orbital make-up of the electronic states", "method": {"name": "r²SCAN, with Löwdin's projections of the states", "program": "our DFT code", "known_error": "In our tests on 61 crystals, our DFT code and VASP agreed within 0.05 eV on a centre and 1 point on a share nine times in ten, but another choice of orbitals often changes a share by 10 to 60% of itself, and typically moves a centre by 0.1 eV, or by 0.3 for an early metal's d and 0.7 for a metal's p."}, "notes": ["Our DFT code projects the states on free atoms' orbitals, made orthogonal by Löwdin's method, and our own script averages over energy, so counts and shares are approximate.", "A shell's centre is the mean energy of the middle 80% of its filled states, over all its element's atoms, and its marks are the means around their 10% and 90% points. Its count includes its share of the bonds, so a formally empty shell has one too.", "Energies are from the Fermi level, and states are counted down to −12 eV, or −17 for Sn 5s and Sn 5p. A shell may have gaps between its marks, so its centre is a mean and needn't be a level. Weight in a distant band can pull a mark far out, and the centre too.", "Densities of states are of both spins, and are converged to about 5%, except beside narrow peaks and in dips. Those at the Fermi level are averaged over about 0.1 eV, so beside a steep edge they take in its tail.", "The rest of the states lies in shells that aren't named, such as most elements' outer s, or in no orbital, as between the atoms. Most metals' empty p shells aren't projected on, so their neighbours' counts and shares take in part of that weight.", "The empty d shell of Sr is projected on for the shares, and not for the counts.", "The d shell of Sr is wide enough to take in part of the neighbours' states, so its weight at the Fermi level can be too high.", "These states are calculated without spin–orbit coupling, which would split Au 5d and Sn 5p."], "structure": {"cell": {"a": 11.39, "b": 4.749, "c": 7.882, "beta": 131.54}, "sites": [["Sr", "4i", 0.0523, 0, 0.3158], ["Au", "4i", 0.3347, 0, 0.2876], ["Sn", "4i", 0.3353, 0, 0.9053]], "relaxed_in": "r²SCAN", "starting_structure": "a calculated one from the Alexandria database"}, "values": {"filled_shells": {"Au 5d": {"electrons_per_atom": 9.7, "centre_eV": -4.56, "lower_mark_eV": -5.2, "upper_mark_eV": -3.5}, "Sn 5s": {"electrons_per_atom": 1.7, "centre_eV": -7.24, "lower_mark_eV": -9.1, "upper_mark_eV": -2.3}, "Sn 5p": {"electrons_per_atom": 3.3, "centre_eV": -2.44, "lower_mark_eV": -5.6, "upper_mark_eV": -0.4}}, "states_at_the_fermi_level_per_eV_per_atom": 0.39, "mean_states_per_eV_per_atom_in_ranges_from_the_fermi_level": {"−1.5 to 0 eV": 0.52, "−0.3 to 0 eV": 0.42, "0 to 0.3 eV": 0.38, "0 to 1.5 eV": 0.35}, "shares_at_the_fermi_level_percent": {"Sn 5p": 46, "Sr 4d": 33, "Au 5d": 7, "Sn 5s": 3, "the rest": 12}, "states_at_the_fermi_level_per_eV_per_atom_of_its_element": {"Sr 4d": 0.39, "Au 5d": 0.079, "Sn 5s": 0.033, "Sn 5p": 0.54}}, "ground_state": {"method": "r²SCAN", "program": "our DFT code", "energy_above_hull_meV_per_atom": 66, "magnetic_order": "none"}, "notes_on_the_results": {"notes": ["Within 1.5 eV of the Fermi level the density of states, per eV and atom and averaged over about 0.1 eV, is highest (0.65) at +1.35 eV. Within 1.5 eV of the Fermi level it is lowest (0.20) at +0.95 eV.", "The remaining notes are on the crystal's structure and ground state.", "The crystal lies 66 meV per atom above another structure of this formula, a measured one (COD 1510302) in space group Pnma."]}, "run_times": {"this_property": ["Our DFT code, r²SCAN single point with density of states, 2 runs (6 atoms, 9×9×9 k-mesh, 16×16×16 k-mesh for the density of states): 73 to 85 s each on 16 vCPUs (Intel Xeon).", "Of these, the runs added for the analysis of the shells (methods run: r²SCAN) used 19 vCPU-minutes.", "Of these, the runs added for the analysis of the Fermi level (methods run: r²SCAN) used 23 vCPU-minutes.", "A calculation may also rest on runs that weren't added for it."]}}